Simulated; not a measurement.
{"formula": "Sc3Ir4Sn", "space_group": "R-3m", "property": "relaxed structure and formation energy", "method": {"name": "r²SCAN", "program": "our DFT code", "known_error": "On alloys and other crystals with few anions or none in our tests, it missed measured formation enthalpies by 0.05 eV per atom and volumes by 1.5% on average."}, "notes": ["A learned potential took the relaxation's first steps, and DFT finished it. No distortion of lower symmetry was looked for, except any that an order of spins or orbitals brings, so the crystal may be unstable against one.", "The values with spin–orbit coupling rest on a further run, with no atom moved and the spins started along c. All the others leave it out. In our tests on six compounds, our DFT code and VASP differed by 0.01 eV per atom on average in the coupling's effect on the formation energy.", "The hull is built from a list of measured and predicted phases of these elements, in the same method. Most of those were relaxed by a learned potential and then loosely by DFT, which in a few left the potential's cell as it was.", "In our tests the cohesive energies of 22 transition metals missed by 0.4 eV per atom on average, and a compound carries its elements' errors in proportion.", "The states at the Fermi level are averaged over about 0.1 eV.", "A label such as Sc1 counts that element's sites, in the structure's order.", "The formation energy is relative to hcp Sc (ferromagnetic in r²SCAN, unlike the real metal; the moments lower it by about 40 meV per atom), fcc Ir and grey Sn.", "Our list of phases has no other structure of this formula, so none was compared.", "r²SCAN puts grey tin, the reference for Sn, about 0.1 eV per atom too far below white tin, the metal (against the real difference in Mehl et al., arXiv:2010.07168). So a metal's formation energy can be about 0.1 eV too high for each Sn atom, as our fit to measured intermetallics also finds, with a wide scatter. That changes its energy above the hull only where elemental Sn is a competing phase."], "caution": "Some of these results are doubtful; see the notes after them.", "structure": {"cell": {"a": 4.542, "c": 22.372}, "sites": [["Sc", "3a", 0, 0, 0], ["Sc", "6c", 0, 0, 0.2491], ["Ir", "6c", 0, 0, 0.1233], ["Ir", "6c", 0, 0, 0.3742], ["Sn", "3b", 0, 0, 0.5]], "relaxed_in": "r²SCAN", "before_relaxation": {"source": "a calculated one from the Alexandria database", "space_group": "R-3m", "cell": {"a": 4.567, "c": 22.493}, "sites": [["Sc", "3a", 0, 0, 0], ["Sc", "6c", 0, 0, 0.2491], ["Ir", "6c", 0, 0, 0.1227], ["Ir", "6c", 0, 0, 0.374], ["Sn", "3b", 0, 0, 0.5]]}}, "values": {"formation_energy_eV_per_atom": -0.9, "energy_above_hull_meV_per_atom": 48, "cohesive_energy_eV_per_atom": 6.38, "band_gap_eV": 0.0, "states_at_fermi_level_per_eV_per_atom": 0.29, "unenhanced_sommerfeld_coefficient_mJ_per_K2_per_mol_of_atoms": 0.67, "density_g_per_cm3": 12.74, "volume_Å3_per_atom": 16.65, "magnetic_order": "ferromagnetic", "kind_of_order_is_decided_in_this_method": false, "net_moment_μB_per_formula_unit": 0.92, "formation_energy_with_spin_orbit_eV_per_atom": -0.873, "band_gap_with_spin_orbit_eV": 0.0, "states_at_fermi_level_with_spin_orbit_per_eV_per_atom": 0.35, "dimensions_of_bonding": 3, "is_polar": false, "nearest_neighbours_Å": {"Sc–Ir": 2.76, "Ir–Sn": 2.8}, "neighbours": {"Sc1": "8 Ir (2 at 2.76 and 6 at 2.78 Å) and 6 Sc at 3.23 Å", "Sc2": "8 Ir (3 at 2.76, 4 at 2.80 and 1 at 2.81 Å), 3 Sn at 3.21 Å and 3 Sc at 3.23 Å", "Ir1": "5 Sc (4 at 2.76 and 1 at 2.81 Å), 3 Sn at 2.80 Å and 6 Ir (3 at 3.21 and 3 at 3.26 Å)", "Ir2": "7 Sc (3 at 2.78 and 4 at 2.80 Å), 1 Sn at 2.81 Å and 6 Ir (3 at 3.20 and 3 at 3.21 Å)", "Sn": "8 Ir (6 at 2.80 and 2 at 2.81 Å) and 6 Sc at 3.21 Å"}, "lowest_mixture_of_other_formulas": [{"formula": "Sc2Ir3Sn2", "space_group": "R3m", "share_of_atoms": 0.438, "formation_energy_eV_per_atom": -0.841, "structure_is_by_analogy": true}, {"formula": "ScIr", "space_group": "Pm-3m", "share_of_atoms": 0.375, "formation_energy_eV_per_atom": -1.122, "structure_is_from": "the Materials Project"}, {"formula": "ScIr2", "space_group": "P6_3/mmc", "share_of_atoms": 0.188, "formation_energy_eV_per_atom": -0.848, "structure_is_from": "OQMD"}], "energy_above_that_mixture_meV_per_atom": 48}, "notes_on_the_results": {"notes": ["The ScIr₂ in the mixture lies 37 meV per atom below a measured form, which is in space group Fd-3m (COD 2310175).", "The magnetic order is undecided, since the lowest states are too close to rank with confidence. DFT often gives a metal weak moments that the real one lacks, so this one's may not be real.", "A distortion to a lower symmetry strains the crystal by up to 2.5%, which is averaged out in the structure that is given.", "Its electrons could fill whole bands, but these overlap the next by at least 0.96 eV."]}, "run_times": {"relaxation_and_ground_state": ["The learned potential PET-MAD, first guess at the structure, which DFT may not use (8 atoms): 11 s on 4 vCPUs (AMD EPYC).", "Our DFT code, r²SCAN single point, 10 runs: from 7 s (8 atoms, 256 k-points, light settings) to 1.9 min (16 atoms, 128 k-points, spin-polarised, light settings) on 4 vCPUs (Intel Xeon), summing to 8.4 min.", "Our DFT code, r²SCAN single point, 13 runs (spin-polarised): from 16 s (8 atoms, 864 k-points) to 2.9 min (16 atoms, 432 k-points) on 16 vCPUs (Intel Xeon), summing to 11 min.", "Our DFT code, r²SCAN relaxation, 2 runs (spin-polarised): 24 s (8 atoms, 256 k-points, 5 steps) and 14 min (16 atoms, 432 k-points, 6 steps) on 16 vCPUs (Intel Xeon).", "Our DFT code, r²SCAN single point with band energies, 3 runs (8 atoms, 726 k-points, spin-polarised): from 38 s (bands at 15 k-points) to 71 s (bands at 458 k-points) on 16 vCPUs (Intel Xeon), summing to 2.5 min.", "Our DFT code, r²SCAN single point with density of states (8 atoms, 192 k-points, 1,536-point k-mesh for the density of states, spin-polarised): 28 s on 16 vCPUs (Intel Xeon).", "Our DFT code, r²SCAN+SOC single point with density of states (8 atoms, 192 k-points, 1,536-point k-mesh for the density of states): 2.0 min on 16 vCPUs (AMD EPYC).", "Together these used 8.8 vCPU-hours."]}}